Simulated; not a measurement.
{"formula": "CeIn3", "space_group": "Pm-3m", "property": "surface energy and work function", "of": {"face": "(1 1 0)", "termination": "half a plane of CeIn, with 2 In at 1.66 Å beneath it as cut"}, "method": {"name": "r²SCAN on a slab", "program": "dft"}, "notes": ["The cut leaves half of one plane on each side, and a face that ends in a whole plane can have very different values.", "The cut breaks 19.2 Ce–In (3.32 Å) and 19.2 In–In (3.32 Å) bonds per nm², for the two new faces together.", "The slab is bare and stoichiometric. A learned potential (PET-OMat) chose its cut and starting positions, from which r²SCAN relaxed it.", "The remaining notes are on the crystal's structure and ground state.", "r²SCAN leaves the 4f electron of trivalent Ce at the Fermi level, which can make an insulator a metal. A partly filled 4f shell has several states in r²SCAN, and a calculation can end in one that is up to 0.1 eV per atom above the lowest.", "r²SCAN can give a metal moments that are too large, or that the real one lacks, and can choose the wrong order."], "caution": "Some of these results are doubtful; see the notes after them.", "values": {"surface_energy_J_per_m2": null, "work_function_eV": null}, "structure": {"cell": {"a": 4.697}, "sites": [["Ce", "1a", 0, 0, 0], ["In", "3c", 0, 0.5, 0.5]], "relaxed_in": "r²SCAN", "starting_structure": "a measured one from the Crystallography Open Database", "slab": {"atoms": 32, "thickness_A": 13.3, "surface_cell": {"a": 6.63, "b": 9.42, "gamma": 90.0}}}, "ground_state": {"method": "r²SCAN", "program": "dft", "energy_above_hull_meV_per_atom": 0, "magnetic_order": "antiferromagnetic"}, "notes_on_the_results": {"notes": ["The slab, or the cell that it's set against, may not have kept the crystal's state of spins and orbitals. So its figures are unreliable, and none is given as a value.", "The remaining notes are on the crystal's structure and ground state.", "Learned potentials relaxed some other structures of this formula and put them higher, and DFT didn't calculate them, so one may still be lower.", "In its magnetic order, a distortion strains the crystal by up to 0.3%, which is averaged out in the structure that is given."], "on_the_method": {"known_error": "None applies, since it gives no value."}}, "run_times": {"this_property": ["The learned potential PET-OMat, first guess at the structure, which DFT may not use (8 atoms): 9 s on 4 vCPUs (AMD EPYC).", "The learned potential PET-OMat, screening and relaxations of candidate slabs, 3 runs (at most 96 atoms): from 23 s (1 face) to 53 s (9 faces) on 16 vCPUs, summing to 1.8 min.", "r²SCAN relaxation in a fixed cell, 4 runs (spin-polarised, cell with vacuum): from 11 min (24 atoms, 36 k-points, 4 steps) to 32 min (16 atoms, 48 k-points, 4 steps) on 16 vCPUs (AMD EPYC), summing to 77 min.", "r²SCAN relaxation in a fixed cell (32 atoms, 24 k-points, spin-polarised, cell with vacuum, 5 steps): 1.7 h on 32 vCPUs (AMD EPYC).", "r²SCAN single point, with its SCF unconverged, 2 runs (32 atoms, spin-polarised, cell with vacuum): 16 min (45 k-points) and 48 min (54 k-points) on 16 vCPUs (AMD EPYC).", "r²SCAN single point, 3 runs (32 atoms, spin-polarised, cell with vacuum): from 64 min to 2.5 h (both of those: 54 k-points) on 32 vCPUs (Intel Xeon), summing to 4.8 h.", "r²SCAN single point, 6 runs (spin-polarised): from 57 s (8 atoms, 1,134 k-points) to 53 min (24 atoms, 81 k-points, cell with vacuum) on 16 vCPUs (AMD EPYC), summing to 71 min.", "r²SCAN relaxation in a fixed cell, with its SCF unconverged, 2 runs (spin-polarised, cell with vacuum): 7.5 min (16 atoms, 48 k-points) and 30 min (32 atoms, 24 k-points) on 16 vCPUs (AMD EPYC).", "r²SCAN single point, stopped by an error (32 atoms, 54 k-points, spin-polarised, cell with vacuum): 25 min on 16 vCPUs (AMD EPYC).", "Together these used 281 vCPU-hours.", "These runs were for 5 cuts of its faces together."]}}